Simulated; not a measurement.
{"formula": "SiO2", "space_group": "P-1", "property": "refractive index and optical absorption", "method": {"name": "r²SCAN by independent particles, moved to HSE06's gap, without excitons, local fields, phonons or spin–orbit coupling", "program": "dft", "known_error": "In our tests on 54 crystals with direct gaps over 1.2 eV, it missed the refractive index measured below the gap by 3% on average, while Abbe numbers were about a quarter too high, and absorption near the edge was often only half the measured."}, "notes": ["The onsets share the error of HSE06's gap. In our tests on 19 crystals other than halides to which it gave over 6 eV, HSE06 missed the measured gap, mostly an edge of absorption, by 0.65 eV on average, and was usually too narrow.", "The remaining notes are on the crystal's structure and ground state.", "The gap in r²SCAN is typically 20 to 30% too narrow, by our tests."], "caution": "The crystal's structure or ground state is in some doubt; see the notes after the results.", "values": {"refractive_index_at_long_wavelengths": 1.37, "electronic_permittivity": 1.88, "refractive_index_at_589_nm": 1.38, "birefringence_at_long_wavelengths": 0.002, "birefringence_at_589_nm": 0.002, "abbe_number": 88, "onset_of_direct_absorption_at_1_per_μm_eV": 9.18, "onset_above_band_gap_eV": 1.5, "onset_of_direct_absorption_at_10_per_μm_eV": 9.53, "direct_absorption_at_589_nm_per_μm": 0, "efficiency_of_an_ideal_solar_cell_0.5_μm_thick_by_direct_absorption_percent": 0.0}, "measured": ["Measured on SiO2 (amorphous): electronic permittivity 2.13 (293 K, square of refractive index).", "Measured on SiO2 (amorphous): electronic permittivity 2.25.", "Measured on SiO2 (quartz, P3121): refractive index 1.553 (at 589.3 nm, 293 K).", "Measured on SiO2 (amorphous, silica glass): refractive index 1.459 (fibre).", "Measured on SiO2 (cristobalite): refractive index 1.487 (at 589 nm).", "Measured on SiO2 (phase not stated): size of the birefringence 0.009.", "Measured on SiO2 (quartz, P3121): size of the birefringence 0.009 (amethyst quartz)."], "structure": {"cell": {"a": 5.032, "b": 12.697, "c": 14.832, "alpha": 103.11, "beta": 91.11, "gamma": 100.7}, "sites": [["Si", "2i", 0.1125, 0.097, 0.1444], ["Si", "2i", 0.1384, 0.1469, 0.9427], ["Si", "2i", 0.2225, 0.5282, 0.3913], ["Si", "2i", 0.2284, 0.5822, 0.8704], ["Si", "2i", 0.2994, 0.7154, 0.0724], ["Si", "2i", 0.3289, 0.7824, 0.7717], ["Si", "2i", 0.341, 0.5578, 0.1988], ["Si", "2i", 0.3392, 0.6112, 0.5965], ["O", "2i", 0.0174, 0.7586, 0.0744], ["O", "2i", 0.0179, 0.0318, 0.8704], ["O", "2i", 0.0524, 0.8291, 0.7829], ["O", "2i", 0.0946, 0.4584, 0.1505], ["O", "2i", 0.0992, 0.5223, 0.6245], ["O", "2i", 0.1011, 0.1331, 0.0473], ["O", "2i", 0.2873, 0.6168, 0.49], ["O", "2i", 0.2972, 0.617, 0.9812], ["O", "2i", 0.3173, 0.5885, 0.3098], ["O", "2i", 0.3343, 0.6674, 0.1625], ["O", "2i", 0.331, 0.6876, 0.828], ["O", "2i", 0.3533, 0.7319, 0.6627], ["O", "2i", 0.3768, 0.427, 0.3903], ["O", "2i", 0.3778, 0.4828, 0.8253], ["O", "2i", 0.4203, 0.1178, 0.1867], ["O", "2i", 0.4558, 0.1826, 0.9276]], "relaxed_in": "r²SCAN", "starting_structure": "a calculated one from the Materials Project"}, "ground_state": {"method": "r²SCAN", "program": "dft", "energy_above_hull_meV_per_atom": 16, "magnetic_order": "none"}, "notes_on_the_results": {"notes": ["Every transition is moved up by 1.09 eV, which makes the least direct gap 7.69 eV, as in HSE06. That is also its band gap, to within 0.02 eV.", "The transition across r²SCAN's least direct gap, at Γ, is forbidden or nearly so: its Kane energy 2|p|²/m is under 0.01 eV. The first transition at that point whose mean Kane energy is 1 eV or more lies 1.56 eV higher.", "Direct absorption that is under 1 per μm, but can still matter in a thick piece, begins at the least direct gap of 7.69 eV.", "Some polarisation reaches 1 per μm at 9.15 eV, and at 9.29 eV all of them do, a spread of 0.13 eV. The first polarisation lies at 47° from c and the last along a, 89° apart.", "Up to 15 eV, the mean ε₂, smoothed by 0.1 eV, has a peak of 2.0 at 11.8 eV.", "The remaining notes are on the crystal's structure and ground state.", "The crystal lies 16 meV per atom above another structure of this formula, a measured one (COD 9005017) in space group P3_221."]}, "run_times": {"this_property": ["HSE06 single point with band energies (48 atoms, 8 k-points, bands at 4 k-points): 25 s on 32 vCPUs (AMD EPYC).", "r²SCAN single point with independent-particle optics (48 atoms, 20 k-points, 10-point k-mesh for the optics, 331 bands, k·p interpolation between the k-points): 54 s on 16 vCPUs (AMD EPYC).", "r²SCAN single point with independent-particle optics (48 atoms, 20 k-points, 1 k-point for the optics, 127 empty bands): 28 s on 16 vCPUs (AMD EPYC).", "Together these used 35 vCPU-minutes."]}}